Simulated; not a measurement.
{"series": "Capture at the (-3/-4) level of defects on a site of N in β-Si₃N₄", "what_changes": "the atom that is put in", "about": "These values are gathered from the members' own records, and the series may have further members that aren't given here. A pair of members is compared in the methods that have both. The methods disagree on it if two put it in opposite orders, each by more than any stated margin, and it's otherwise too close to tell if one is within that margin. Signs are counted likewise. A percentage is null where the mean size is within the margin. Agreement between methods doesn't show that they're right.", "quantities": [{"quantity": "the level above the valence band, in eV", "methods_and_checks": ["DFT, in supercells of 120 to 224 sites, with the screened hybrid HSE06, r²SCAN with 1/ε∞ of exact exchange (DD-r²SCAN), the middle-range hybrid HISS and plain r²SCAN. Each has its own band edges and its own curves, along the line between the two charges' minima. A small v is a vacancy. HSE06's levels passed their lab check, missing 55 measured ones, mostly in Si, Ge and GaN, by 0.13 eV on average (10% of the gap), while HISS's and r²SCAN's failed it. HSE06's differences within a host missed by 0.14 eV, nearly their own mean size, its only three in oxides were about 0.4 eV too shallow, and no gate oxide or silicon nitride was checked."], "members": [{"member": "As_N", "note": "It lies on site 2 of N's 2 kinds (3 Si at a mean 1.74 Å in the crystal). -3 is never the stable charge. Its own record has further notes. In As_N(-3), As has left its site. In As_N(-4), As has left its site.", "HSE06": 4.98, "DD-r²SCAN": 5.62, "HISS": 5.59, "r²SCAN": 4.36}, {"member": "Sb_N", "note": "It lies on site 2 of N's 2 kinds (3 Si at a mean 1.74 Å in the crystal). -3 is never the stable charge. Its own record has further notes. In Sb_N(-3), Sb has left its site. In Sb_N(-4), Sb has left its site.", "HSE06": 5.05, "DD-r²SCAN": 5.75, "HISS": 5.73, "r²SCAN": 4.46}], "agreement": {"margin": 0.03, "all methods": {"on_each_member's_sign": {"agree": 2, "disagree": 0}, "on_each_pair's_order": {"agree": 1, "disagree": 0}}, "DD-r²SCAN against HSE06": {"on_each_member's_sign": {"agree": 2, "disagree": 0}, "on_each_pair's_order": {"agree": 1, "disagree": 0}, "mean_difference": 0.67, "mean_absolute_difference_as_percent_of_the_mean_size": 13.4, "mean_absolute_difference_in_changes_between_members_as_percent_of_their_mean_size": 85.7}, "HISS against HSE06": {"on_each_member's_sign": {"agree": 2, "disagree": 0}, "on_each_pair's_order": {"agree": 1, "disagree": 0}, "mean_difference": 0.645, "mean_absolute_difference_as_percent_of_the_mean_size": 12.9, "mean_absolute_difference_in_changes_between_members_as_percent_of_their_mean_size": 100.0}, "r²SCAN against HSE06": {"on_each_member's_sign": {"agree": 2, "disagree": 0}, "on_each_pair's_order": {"agree": 1, "disagree": 0}, "mean_difference": -0.605, "mean_absolute_difference_as_percent_of_the_mean_size": 12.1, "mean_absolute_difference_in_changes_between_members_as_percent_of_their_mean_size": 42.9}}}, {"quantity": "the mean of the two charges' relaxation energies, in eV", "methods_and_checks": ["DFT, in supercells of 120 to 224 sites, with the screened hybrid HSE06, r²SCAN with 1/ε∞ of exact exchange (DD-r²SCAN), the middle-range hybrid HISS and plain r²SCAN. Each has its own band edges and its own curves, along the line between the two charges' minima. A small v is a vacancy. These missed their lab check: 20 in HSE06, mostly in GaN, were too large by 0.17 eV on average (53% of their mean), as an offset and not a factor, though changes within a host were good to 28%."], "members": [{"member": "As_N", "note": "It lies on site 2 of N's 2 kinds (3 Si at a mean 1.74 Å in the crystal). -3 is never the stable charge. Its own record has further notes. In As_N(-3), As has left its site. In As_N(-4), As has left its site.", "HSE06": 0.96, "DD-r²SCAN": 1.04, "HISS": 1.09, "r²SCAN": 0.92}, {"member": "Sb_N", "note": "It lies on site 2 of N's 2 kinds (3 Si at a mean 1.74 Å in the crystal). -3 is never the stable charge. Its own record has further notes. In Sb_N(-3), Sb has left its site. In Sb_N(-4), Sb has left its site.", "HSE06": 0.85, "DD-r²SCAN": 0.92, "HISS": 0.95, "r²SCAN": 0.82}], "agreement": {"margin": 0.03, "all methods": {"on_each_member's_sign": {"agree": 2, "disagree": 0}, "on_each_pair's_order": {"agree": 1, "disagree": 0}}, "DD-r²SCAN against HSE06": {"on_each_member's_sign": {"agree": 2, "disagree": 0}, "on_each_pair's_order": {"agree": 1, "disagree": 0}, "mean_difference": 0.075, "mean_absolute_difference_as_percent_of_the_mean_size": 8.3, "mean_absolute_difference_in_changes_between_members_as_percent_of_their_mean_size": 9.1}, "HISS against HSE06": {"on_each_member's_sign": {"agree": 2, "disagree": 0}, "on_each_pair's_order": {"agree": 1, "disagree": 0}, "mean_difference": 0.115, "mean_absolute_difference_as_percent_of_the_mean_size": 12.7, "mean_absolute_difference_in_changes_between_members_as_percent_of_their_mean_size": 27.3}, "r²SCAN against HSE06": {"on_each_member's_sign": {"agree": 2, "disagree": 0}, "on_each_pair's_order": {"agree": 1, "disagree": 0}, "mean_difference": -0.035, "mean_absolute_difference_as_percent_of_the_mean_size": 3.9, "mean_absolute_difference_in_changes_between_members_as_percent_of_their_mean_size": 9.1}}}, {"quantity": "the classical barrier to capturing an electron, in eV, where the level is in the gap and the curves give one under 2.5", "methods_and_checks": ["DFT, in supercells of 120 to 224 sites, with the screened hybrid HSE06, r²SCAN with 1/ε∞ of exact exchange (DD-r²SCAN), the middle-range hybrid HISS and plain r²SCAN. Each has its own band edges and its own curves, along the line between the two charges' minima. A small v is a vacancy. These missed their lab check: half of 16 in HSE06 were 0.12 to 2.3 eV where the measured activation energy is under 0.09, so a high one doesn't show that the real capture is slow."], "members": [{"member": "As_N", "note": "It lies on site 2 of N's 2 kinds (3 Si at a mean 1.74 Å in the crystal). -3 is never the stable charge. Its own record has further notes. In As_N(-3), As has left its site. In As_N(-4), As has left its site.", "HSE06": 0.01, "DD-r²SCAN": 0.03, "HISS": 0.0, "r²SCAN": 0.03}, {"member": "Sb_N", "note": "It lies on site 2 of N's 2 kinds (3 Si at a mean 1.74 Å in the crystal). -3 is never the stable charge. Its own record has further notes. In Sb_N(-3), Sb has left its site. In Sb_N(-4), Sb has left its site.", "HSE06": 0.01, "DD-r²SCAN": 0.03, "HISS": 0.0, "r²SCAN": 0.03}], "agreement": {"margin": 0.03, "all methods": {"on_each_member's_sign": {"agree": 0, "disagree": 0, "too_close_to_tell": 2}, "on_each_pair's_order": {"agree": 0, "disagree": 0, "too_close_to_tell": 1}}, "DD-r²SCAN against HSE06": {"on_each_member's_sign": {"agree": 0, "disagree": 0, "too_close_to_tell": 2}, "on_each_pair's_order": {"agree": 0, "disagree": 0, "too_close_to_tell": 1}, "mean_difference": 0.02, "mean_absolute_difference_as_percent_of_the_mean_size": null, "mean_absolute_difference_in_changes_between_members_as_percent_of_their_mean_size": null}, "HISS against HSE06": {"on_each_member's_sign": {"agree": 0, "disagree": 0, "too_close_to_tell": 2}, "on_each_pair's_order": {"agree": 0, "disagree": 0, "too_close_to_tell": 1}, "mean_difference": -0.01, "mean_absolute_difference_as_percent_of_the_mean_size": null, "mean_absolute_difference_in_changes_between_members_as_percent_of_their_mean_size": null}, "r²SCAN against HSE06": {"on_each_member's_sign": {"agree": 0, "disagree": 0, "too_close_to_tell": 2}, "on_each_pair's_order": {"agree": 0, "disagree": 0, "too_close_to_tell": 1}, "mean_difference": 0.02, "mean_absolute_difference_as_percent_of_the_mean_size": null, "mean_absolute_difference_in_changes_between_members_as_percent_of_their_mean_size": null}}}]}